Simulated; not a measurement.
{"formula": "ZnPd3O6", "space_group": "Cmmm", "property": "band gap", "method": {"name": "HSE06, without phonons or spin–orbit coupling, but for the values that name the coupling", "program": "dft", "known_error": "We have no test on such crystals, and in our tests on nine compounds of Pd, Pt or Ir without moments, none an oxide, fluoride or chloride, HSE06 missed the measured gap by 0.3 eV on average, either way."}, "notes": ["Coordinates of k are in the reciprocal axes of the conventional cell."], "structure": {"cell": {"a": 7.117, "b": 9.905, "c": 3.112}, "sites": [["Zn", "2a", 0, 0, 0], ["Pd", "2b", 0.5, 0, 0], ["Pd", "4f", 0.25, 0.25, 0.5], ["O", "4j", 0, 0.15, 0.5], ["O", "8p", 0.2085, 0.3731, 0]], "relaxed_in": "r²SCAN", "starting_structure": "a calculated one from the Open Quantum Materials Database"}, "values": {"band_gap_eV": 1.09, "gap_type": "indirect, but nearly direct", "valence_top_at": "zone-boundary point k = (0, 1, 0.5)", "conduction_bottom_at": "zone-boundary point k = (0, 0, 0.5)", "least_direct_gap_eV": 1.12, "least_direct_gap_at": "zone-boundary point k = (0, 0, 0.5)", "band_gap_with_spin_orbit_eV": 1.08}, "ground_state": {"method": "r²SCAN", "program": "dft", "energy_above_hull_meV_per_atom": 0, "band_gap_eV": 0.29, "magnetic_order": "none"}, "notes_on_the_results": {"notes": ["The gap with spin–orbit coupling is HSE06's, less the 0.01 eV that the coupling takes from the gap in r²SCAN on this structure."]}, "run_times": {"this_property": ["HSE06 single point with band energies (10 atoms, 150 k-points, bands at 7 k-points): 29 s on 16 vCPUs (AMD EPYC).", "r²SCAN+SOC single point with band energies (10 atoms, 144 k-points, with a search for the band edges over many further k-points): 10 s on 16 vCPUs (AMD EPYC).", "Together these used 10 vCPU-minutes.", "Of these, the runs added for a study of the band edges with spin–orbit coupling (methods run: r²SCAN+SOC) used 2.7 vCPU-minutes.", "A calculation may also rest on runs that weren't added for it."]}}